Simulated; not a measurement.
{"formula": "RbIn5S8", "space_group": "C2/m", "property": "point defect", "of": {"defect": "interstitial S"}, "method": {"name": "HSE06 supercell at one k-point, with the atoms held where r²SCAN left them after a search in PBEsol, and corrected for its size", "program": "VASP 6.6.1, with our DFT code for the band gap and the permittivities, and pydefect 0.10.1 for the correction"}, "notes": ["Charges from +4 to −2 were calculated, in a supercell of 56 atoms whose images lie 11.2 Å apart. There, at one mean-value k-point, away from Γ, VASP relaxed 23 defect structures with PBEsol, and then, with r²SCAN, the best at each charge that the defect held. A relaxation stops, often at its first step in the second functional, once it is predicted to gain under 4 meV more in the first or 8 meV in the second, and that gain is counted. One that runs out of steps may have up to 50 meV left. The size correction (after Kumagai and Oba) uses a static permittivity of 16 to 29 by axis.", "The search stops at a charge of +4, though the defect has more electrons to lose. So a level may be missing where the Fermi level is low.", "Only its likeliest places were calculated, so a lower one may have been missed. Only the nearest neighbours are listed, so longer bonds may be left out.", "The remaining notes are on the crystal's structure and ground state.", "The gap in r²SCAN is typically 20 to 30% too narrow, by our tests."], "caution": "Some of these results are doubtful; see the notes after them.", "values": {"host_band_gap_eV": 2.33, "stable_charges": [4, 2, 0], "further_charges_may_be_stable": true, "transition_levels": [{"charges": "+4/+2", "above_valence_band_eV": 0.38, "below_conduction_band_eV": 1.95}, {"charges": "+2/0", "above_valence_band_eV": 1.22, "below_conduction_band_eV": 1.11}]}, "structure": {"cell": {"a": 19.122, "b": 3.883, "c": 9.346, "beta": 103.11}, "sites": [["Rb", "2a", 0, 0, 0], ["In", "2d", 0, 0.5, 0.5], ["In", "4i", 0.1484, 0, 0.4224], ["In", "4i", 0.2111, 0, 0.8389], ["S", "4i", 0.0837, 0, 0.6313], ["S", "4i", 0.2634, 0, 0.3469], ["S", "4i", 0.3345, 0, 0.0209], ["S", "4i", 0.4264, 0, 0.705]], "relaxed_in": "r²SCAN", "starting_structure": "a calculated one from the Materials Project"}, "ground_state": {"method": "r²SCAN", "program": "our DFT code", "energy_above_hull_meV_per_atom": 0, "magnetic_order": "none"}, "notes_on_the_results": {"notes": ["VASP then ran HSE06 on five of the defect's structures and on the perfect cell, with the atoms held. Those are the states that were stable in r²SCAN or might become so, and the hybrid hasn't tested any other charge. The valence-band top is the perfect cell's highest level, moved by r²SCAN's step from its k-point to the true top, and the gap of 2.3 eV is HSE06's by our DFT code.", "As the Fermi level rises through the gap, the defect's charge goes from +4 to +2, then 0. (+4/+2) lies 0.38 eV above the valence-band top and 1.95 eV below the conduction-band bottom. It takes more than one electron at once (negative U), and there the charge +3 lies 0.16 eV higher. (+2/0) lies 1.22 eV above the valence-band top and 1.11 eV below the conduction-band bottom. It takes more than one electron at once (negative U), and there the charge +1 lies 0.29 eV higher. No negative state was found to be stable in the gap.", "Counting from the valence-band top, the study from r²SCAN's energies, in the same gap, has (+4/+2) at 0.34 eV; (+2/0) at 1.15 eV.", "At a charge of 0, it has 1 S at 2.02 Å, and one S atom has moved 0.9 Å away from it. At a charge of +2, it has 2 S at 2.06 Å, and one Rb atom has moved 0.9 Å away from it. At a charge of +4, it has 3 S at 2.05 to 2.09 Å.", "In the study in r²SCAN, the last hole at a charge of +4 is bound hardly more deeply, if at all, than one that traps itself in the perfect crystal, which gains 0.22 eV with its self-interaction avoided. So it may belong or pass to the host, and that charge may not be stable."], "on_the_method": {"known_error": "This sort of defect wasn't checked systematically, but donors' levels deeper than 0.1 eV were 0.3 eV from measured ones on average, and anion vacancies' 0.5 eV."}}, "run_times": {"this_property": ["Our DFT code, r²SCAN single point (14 atoms, 24 k-points): 11 s on 4 vCPUs (Intel Xeon).", "Our DFT code, HSE06 single point with band energies (14 atoms, 36 k-points, bands at 3 k-points): 2.3 min on 16 vCPUs (Intel Xeon).", "Our DFT code, r²SCAN single point with band energies (14 atoms, 60 k-points, bands at 4 k-points): 16 s on 4 vCPUs (Intel Xeon).", "Our DFT code, r²SCAN DFPT Γ-point phonons, permittivity and Born charges with their ground state (14 atoms, 60 k-points, further k-points of its own for the field's response): 54 s on 16 vCPUs (AMD EPYC).", "Our DFT code, r²SCAN DFPT Γ-point phonons with their ground state (14 atoms, 192 k-points): 65 s on 16 vCPUs (AMD EPYC).", "pydefect, finite-size charge corrections, 27 runs: 2 to 3 s each on 4 vCPUs, summing to 55 s.", "Its runs, timed or not, include those on the perfect crystal, and the semilocal search for the defect's structures."]}}